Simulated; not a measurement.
{"material": "amorphous SiO₂/largely crystalline HfO₂ with an oxide layer of 50% In and 50% Mo", "family": "dipole layers between amorphous silica and largely crystalline hafnia", "design": {"dopant": "Mo", "codopant": "In", "share": 50}, "added_cations_1e14_per_cm2": {"In": 3.63, "Mo": 3.63}, "method": "Learned potentials made this structure. NEP89 quenched the two films, and PET-MAD relaxed them, and then, with every mass set to 25 u, melted the middle of the stack at 5000 K, held it at 3200 K for 4.5 ps, cooled it to 1400 K in 9 ps and then to 100 K, and relaxed it. r²SCAN at 500 eV (PAW, Γ point, dipole correction) then relaxed it for up to 12 steps, towards 0.12 eV/Å. Atoms tagged 0 stayed where the potentials put them, and those tagged 2 moved as one body. The undoped stacks' and crystalline oxides' values were calculated beforehand in the DFT code, with the same PAW files. A threshold shift is the vacuum step of a blank, which is the same stack with a layer of HfO₂, less this stack's.", "check_against_measurements": "This method missed its check: for six elements, differences between mean shifts were 0.32 V off, where 0.25 was allowed and predicting no change gives 0.44. That supports a large change's direction, and not its size. The other quantities are unchecked. No measured shift was compared for In. No measured shift was compared for Mo.", "limits": "There is no silicon channel, gate metal or fixed charge, and the layer was put at the interface by hand. The potentials have no explicit long-range electrostatics. PET-MAD's energies favour large dipoles more than r²SCAN's do, so it probably exaggerates differences between layers. The slab's free faces can set its gap. The melt's height is fixed by an assumed volume for each oxide, which the added thickness mostly repeats.", "note": "This is one small glass. Its step scatters from glass to glass by 0.6 to 1.2 V, depending on the layer, so only the mean of many is a prediction. A state's shares are as the DFT code divides it among the atoms, and another division would give other shares.", "zero_of_the_shifts": "The blank only adds HfO₂ to HfO₂, which should shift nothing, yet its vacuum step lies 0.26 ± 0.05 V from that of the stack with no layer, for an unknown cause. So the zero of these shifts is unsure by about that much, and those from the blank were mostly more negative than the measured ones. This layer's mean shift is negative from the blank and positive from the stack with no layer, so the calculation doesn't show which way it moves a threshold.", "threshold_shift_of_all_cells_V": {"mean": -0.236, "standard_error": 0.079, "cells": 126, "mean_from_the_stack_with_no_layer": 0.022}, "r2SCAN": {"vacuum_step_hafnia_less_silica_eV": -1.283, "slab_gap_eV": 2.188, "highest_filled_state_shares": {"O": 0.95, "Si": 0.0, "Hf": 0.05, "Mo": 0.0, "In": 0.0}, "lowest_empty_state_shares": {"O": 0.38, "Si": 0.0, "Hf": 0.03, "Mo": 0.57, "In": 0.02}, "threshold_shift_V": -0.131, "largest_force_left_eV_per_angstrom": 0.061, "dopants": {"In": {"effective_coordination_number": 5.06, "oxygen_bond_angstrom": 2.141, "share_of_its_oxygens_on_Si": 0.44, "share_of_its_oxygens_on_Hf": 0.38}, "Mo": {"effective_coordination_number": 4.3, "oxygen_bond_angstrom": 1.814, "share_of_its_oxygens_on_Si": 0.1, "share_of_its_oxygens_on_Hf": 0.55}}, "Si_O_Si_bridges": 42, "oxygens_on_one_Si": 12, "O_O_bonds": 0}, "structure_from_the_learned_potentials": {"cell_angstrom": [10.5, 10.5, 30.0], "elements": "O O O O O Si Si O Si Si Si O Si Si O O O Si O Si Si O O Si Si Si O O O O O Si O O O O O O O O Si O O O Si O O O O O O O O Si O O O Si Si O Si Si Si O Si O Si O O O O O Hf O O O Hf O Hf O O O O O O O Hf O O O Hf Hf O O O O Hf O O O O O O Hf Hf O Hf O Hf O O Hf O O Hf Hf O O Hf O Hf O Hf O Hf O Hf O O Hf O Hf O O Hf O O O O O O O Hf Hf O O Mo O O O O O In Mo O O O O O Mo O In O O Mo O O O In In", "tags": "10101100000011110010110100110001001100111010000101011100101101001011011021122222121211221221222121211111111222211122211221121112221212122121121111111111111111111111111111", "positions_angstrom": [[9.428, 7.43, 10.359], [6.463, 9.793, 5.374], [5.755, 7.684, 15.053], [7.145, 3.904, 5.755], [8.558, 6.002, 12.408], [9.337, 0.794, 9.138], [5.062, 9.721, 6.212], [4.737, 3.018, 6.298], [2.286, 0.317, 6.292], [1.471, 7.931, 7.561], [6.609, 5.971, 8.647], [3.157, 4.156, 8.028], [2.218, 5.562, 11.901], [8.596, 6.102, 10.777], [1.192, 8.109, 9.14], [0.615, 5.504, 12.254], [5.326, 6.929, 8.273], [5.747, 4.28, 6.49], [2.762, 6.981, 12.4], [3.699, 2.698, 7.488], [0.092, 8.562, 10.23], [4.878, 3.346, 11.224], [3.79, 0.089, 5.656], [2.657, 7.631, 17.271], [8.681, 3.822, 6.323], [6.807, 9.943, 8.641], [9.916, 9.988, 9.891], [3.616, 8.983, 11.05], [4.597, 8.189, 6.102], [6.177, 4.528, 8.041], [0.676, 4.201, 8.667], [4.129, 2.232, 10.286], [8.748, 3.639, 7.943], [8.982, 10.395, 5.435], [2.555, 2.771, 10.163], [7.044, 6.11, 10.213], [1.889, 9.407, 7.003], [8.011, 6.479, 7.926], [9.784, 2.181, 9.856], [7.712, 0.732, 9.073], [2.161, 4.129, 9.315], [4.516, 2.015, 8.707], [5.583, 5.163, 13.03], [9.978, 0.842, 7.651], [9.97, 1.032, 6.035], [5.452, 10.163, 7.751], [8.366, 7.775, 5.612], [4.471, 0.85, 11.008], [2.732, 6.909, 7.308], [0.94, 8.717, 11.602], [0.962, 0.732, 5.428], [0.355, 7.237, 14.49], [2.563, 9.318, 13.551], [2.476, 8.552, 12.113], [9.45, 2.54, 5.676], [2.49, 1.681, 7.165], [3.015, 4.431, 12.705], [7.912, 9.303, 5.953], [5.011, 9.834, 11.249], [6.154, 9.434, 10.092], [9.066, 6.73, 6.667], [4.274, 2.346, 15.39], [4.341, 6.862, 6.963], [4.889, 5.607, 6.058], [4.586, 3.973, 12.714], [9.337, 5.275, 5.985], [9.74, 3.662, 9.203], [8.217, 8.388, 16.412], [0.046, 7.358, 6.997], [2.367, 5.397, 10.298], [9.235, 4.719, 10.286], [7.828, 9.237, 7.587], [9.525, 9.422, 23.086], [0.273, 5.159, 17.318], [7.439, 0.384, 15.235], [0.138, 0.673, 22.806], [6.857, 7.672, 24.177], [5.705, 2.422, 24.616], [4.266, 2.42, 23.097], [2.897, 9.414, 24.559], [0.185, 4.463, 14.708], [0.453, 5.923, 24.622], [4.165, 5.949, 20.998], [5.706, 5.926, 24.616], [6.857, 0.496, 18.653], [6.77, 3.128, 19.932], [6.858, 4.173, 24.182], [2.896, 5.917, 24.57], [6.696, 9.366, 20.584], [0.139, 4.171, 22.81], [9.522, 2.423, 23.089], [2.873, 7.394, 20.432], [2.86, 0.671, 22.611], [5.386, 4.17, 22.8], [2.897, 2.413, 24.575], [2.931, 8.696, 16.075], [9.524, 5.923, 23.085], [4.098, 4.159, 18.675], [0.454, 2.42, 24.626], [8.493, 5.708, 14.828], [9.158, 2.285, 20.956], [5.526, 9.323, 16.928], [1.047, 7.784, 17.645], [8.031, 0.498, 20.441], [0.131, 9.363, 18.833], [3.007, 6.149, 16.766], [7.167, 1.449, 16.882], [5.387, 7.669, 22.791], [4.268, 5.919, 23.096], [2.863, 7.658, 22.611], [8.144, 2.426, 24.554], [7.763, 7.527, 20.395], [10.328, 3.95, 19.617], [9.407, 6.091, 20.936], [1.606, 7.668, 24.196], [1.604, 4.168, 24.202], [8.113, 4.172, 22.597], [4.241, 2.425, 20.972], [5.322, 9.526, 18.968], [8.113, 0.677, 22.597], [6.854, 0.673, 24.18], [3.742, 0.776, 15.402], [5.102, 4.21, 20.311], [8.145, 9.423, 24.547], [8.846, 4.832, 16.738], [1.992, 5.768, 19.369], [3.066, 0.825, 20.533], [2.861, 4.16, 22.618], [0.454, 9.42, 24.623], [4.27, 9.419, 23.088], [3.937, 0.573, 18.681], [1.606, 0.668, 24.198], [6.789, 5.71, 20.607], [0.141, 7.673, 22.802], [8.295, 4.281, 20.41], [5.706, 9.422, 24.61], [8.145, 5.926, 24.549], [3.916, 9.423, 20.823], [8.115, 7.67, 22.594], [9.183, 7.882, 18.917], [3.57, 8.075, 18.597], [5.384, 0.672, 22.795], [0.027, 6.246, 19.094], [2.445, 4.494, 17.674], [1.42, 2.568, 18.206], [1.449, 2.284, 20.968], [6.693, 7.726, 16.761], [9.302, 9.545, 20.863], [1.389, 0.28, 19.585], [5.603, 2.397, 16.319], [8.433, 2.935, 16.856], [1.015, 8.04, 20.146], [1.08, 9.167, 15.138], [10.118, 5.797, 13.818], [0.808, 10.291, 16.939], [4.612, 2.838, 13.899], [8.558, 5.334, 18.631], [7.939, 8.4, 13.431], [8.125, 0.537, 12.398], [8.31, 10.095, 13.781], [10.043, 10.165, 14.198], [4.47, 9.386, 14.655], [9.533, 0.838, 18.956], [3.051, 3.047, 16.229], [0.305, 2.194, 19.657], [6.442, 7.757, 18.68], [5.48, 9.612, 12.792], [6.938, 5.953, 16.728], [2.499, 0.961, 17.173], [6.858, 6.557, 13.638]]}, "structure_after_r2SCAN": {"cell_angstrom": [10.5, 10.5, 30.0], "elements": "O O O O O Si Si O Si Si Si O Si Si O O O Si O Si Si O O Si Si Si O O O O O Si O O O O O O O O Si O O O Si O O O O O O O O Si O O O Si Si O Si Si Si O Si O Si O O O O O Hf O O O Hf O Hf O O O O O O O Hf O O O Hf Hf O O O O Hf O O O O O O Hf Hf O Hf O Hf O O Hf O O Hf Hf O O Hf O Hf O Hf O Hf O Hf O O Hf O Hf O O Hf O O O O O O O Hf Hf O O Mo O O O O O In Mo O O O O O Mo O In O O Mo O O O In In", "tags": "10101100000011110010110100110001001100111010000101011100101101001011011021122222121211221221222121211111111222211122211221121112221212122121121111111111111111111111111111", "positions_angstrom": [[9.432, 7.429, 10.288], [6.463, 9.793, 5.374], [5.694, 7.634, 14.888], [7.145, 3.904, 5.755], [8.591, 6.01, 12.328], [9.328, 0.796, 9.132], [5.062, 9.721, 6.212], [4.737, 3.018, 6.298], [2.286, 0.317, 6.292], [1.471, 7.931, 7.561], [6.609, 5.971, 8.647], [3.157, 4.156, 8.028], [2.244, 5.568, 11.87], [8.612, 6.103, 10.706], [1.208, 8.119, 9.134], [0.642, 5.459, 12.198], [5.326, 6.929, 8.273], [5.747, 4.28, 6.49], [2.762, 6.992, 12.376], [3.699, 2.698, 7.488], [0.087, 8.565, 10.199], [4.895, 3.354, 11.134], [3.79, 0.089, 5.656], [2.62, 7.63, 17.066], [8.681, 3.822, 6.323], [6.807, 9.943, 8.641], [9.9, 9.984, 9.877], [3.629, 8.95, 10.974], [4.597, 8.189, 6.102], [6.177, 4.528, 8.041], [0.676, 4.201, 8.667], [4.109, 2.222, 10.268], [8.748, 3.639, 7.943], [8.982, 10.395, 5.435], [2.538, 2.768, 10.152], [7.044, 6.12, 10.206], [1.889, 9.407, 7.003], [8.011, 6.479, 7.926], [9.792, 2.173, 9.857], [7.704, 0.744, 9.058], [2.163, 4.131, 9.308], [4.516, 2.015, 8.707], [5.631, 5.182, 12.878], [9.978, 0.842, 7.651], [9.97, 1.032, 6.035], [5.452, 10.163, 7.751], [8.366, 7.775, 5.612], [4.424, 0.84, 10.998], [2.732, 6.909, 7.308], [0.929, 8.7, 11.57], [0.962, 0.732, 5.428], [0.375, 7.187, 14.401], [2.567, 9.378, 13.433], [2.48, 8.553, 12.04], [9.45, 2.54, 5.676], [2.49, 1.681, 7.165], [3.054, 4.441, 12.663], [7.912, 9.303, 5.953], [4.998, 9.834, 11.206], [6.163, 9.433, 10.082], [9.066, 6.73, 6.667], [4.281, 2.38, 15.251], [4.341, 6.862, 6.963], [4.889, 5.607, 6.058], [4.627, 3.993, 12.616], [9.337, 5.275, 5.985], [9.747, 3.646, 9.19], [8.168, 8.302, 16.179], [0.046, 7.358, 6.997], [2.401, 5.41, 10.266], [9.231, 4.707, 10.258], [7.828, 9.237, 7.587], [9.489, 9.418, 22.844], [0.277, 5.154, 17.126], [7.377, 0.382, 15.045], [0.102, 0.668, 22.564], [6.821, 7.667, 23.935], [5.669, 2.418, 24.374], [4.23, 2.416, 22.854], [2.861, 9.409, 24.316], [0.017, 4.389, 14.643], [0.417, 5.918, 24.38], [4.136, 5.942, 20.758], [5.67, 5.921, 24.374], [6.812, 0.491, 18.445], [6.746, 3.125, 19.672], [6.822, 4.168, 23.94], [2.86, 5.912, 24.328], [6.666, 9.363, 20.366], [0.103, 4.166, 22.567], [9.486, 2.418, 22.847], [2.842, 7.394, 20.211], [2.824, 0.666, 22.369], [5.35, 4.166, 22.558], [2.861, 2.408, 24.333], [2.885, 8.737, 15.916], [9.488, 5.918, 22.843], [4.058, 4.162, 18.449], [0.418, 2.415, 24.384], [8.45, 5.794, 14.694], [9.136, 2.275, 20.72], [5.504, 9.306, 16.709], [1.013, 7.783, 17.437], [7.992, 0.495, 20.213], [0.092, 9.356, 18.618], [2.978, 6.16, 16.533], [7.154, 1.456, 16.7], [5.351, 7.664, 22.549], [4.232, 5.914, 22.854], [2.827, 7.654, 22.368], [8.108, 2.421, 24.312], [7.734, 7.533, 20.175], [10.31, 3.94, 19.403], [9.377, 6.091, 20.699], [1.57, 7.663, 23.953], [1.568, 4.163, 23.96], [8.077, 4.168, 22.355], [4.208, 2.416, 20.73], [5.285, 9.528, 18.745], [8.077, 0.672, 22.355], [6.818, 0.668, 23.937], [3.746, 0.816, 15.248], [5.065, 4.201, 20.075], [8.108, 9.418, 24.305], [8.855, 4.798, 16.514], [1.962, 5.773, 19.153], [3.02, 0.826, 20.299], [2.825, 4.155, 22.376], [0.418, 9.415, 24.381], [4.234, 9.414, 22.846], [3.886, 0.56, 18.448], [1.57, 0.664, 23.955], [6.768, 5.707, 20.37], [0.105, 7.668, 22.559], [8.259, 4.278, 20.163], [5.67, 9.418, 24.367], [8.109, 5.922, 24.307], [3.884, 9.425, 20.59], [8.079, 7.666, 22.352], [9.141, 7.88, 18.691], [3.547, 8.052, 18.382], [5.348, 0.668, 22.552], [0.004, 6.258, 18.875], [2.405, 4.515, 17.447], [1.366, 2.563, 17.959], [1.41, 2.266, 20.741], [6.649, 7.646, 16.568], [9.275, 9.547, 20.624], [1.343, 0.283, 19.345], [5.59, 2.424, 16.207], [8.446, 2.908, 16.634], [0.99, 8.045, 19.924], [1.034, 9.17, 14.941], [10.096, 5.771, 13.721], [0.743, 10.295, 16.725], [4.698, 2.848, 13.775], [8.551, 5.316, 18.39], [7.911, 8.446, 13.17], [8.086, 0.612, 12.223], [8.259, 10.133, 13.582], [9.986, 10.183, 14.008], [4.476, 9.41, 14.591], [9.492, 0.853, 18.72], [3.031, 3.098, 16.009], [0.267, 2.192, 19.416], [6.398, 7.752, 18.469], [5.483, 9.623, 12.74], [6.884, 5.881, 16.562], [2.443, 0.954, 16.95], [6.85, 6.627, 13.461]]}, "run_times": ["melt and quench of 2 cells with the learned potential PET-MAD, 64 runs (170 atoms): 1,964 to 9,350 s each on 4 vCPUs (AMD EPYC, Intel Xeon).", "r²SCAN relaxation, 128 runs (170 atoms): 116 to 1,309 s each on 16 vCPUs (AMD EPYC, Intel Xeon).", "HSE06 single point, 4 runs (170 atoms): 805 to 995 s each on 16 vCPUs (Intel Xeon)."]}